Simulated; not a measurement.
{"formula": "YbNiIr", "space_group": "Imma", "property": "electric field gradients and quadrupole couplings", "method": {"name": "r²SCAN", "program": "our DFT code", "known_error": "These runs use our DFT code's usual PAW data, as the ground state did."}, "notes": ["The gradients are for atoms at rest. Vzz is the tensor's principal value of largest size. A coupling is the size of eQVzz/h, for the isotope's tabulated quadrupole moment Q (Stone, IAEA, INDC(NDS)-0833, 2021).", "Spin–orbit coupling is left out, which can move the gradients at and beside Yb and Ir. In our tests it moved some heavy elements' by next to nothing, and Bi's in Bi₂Se₃ by over half.", "The gradients are those of the magnetic state, whose order, uneven filling of the orbitals or slight distortion can give a site a gradient or an asymmetry that the structure's symmetry forbids. Where it makes a site's atoms differ, the largest is given. An NQR line leaves out the hyperfine field of that order, which would split it.", "The remaining notes are on the crystal's structure and ground state.", "r²SCAN binds trivalent Yb too weakly, by about 0.6 eV for each Yb atom beyond its usual error, and divalent YbCl₂ by 0.4, in our tests against measurement. It also puts Yb's filled 4f levels too high, which narrows the gap of a compound of divalent Yb or closes it."], "caution": "Some of these results are doubtful; see the notes after them.", "structure": {"cell": {"a": 5.025, "b": 5.286, "c": 7.254}, "sites": [["Yb", "4e", 0, 0.25, 0.6244], ["Ni", "4c", 0.25, 0.25, 0.25], ["Ir", "4a", 0, 0, 0]], "relaxed_in": "r²SCAN", "starting_structure": "a guess, made by putting other elements into another crystal's structure, and relaxing or resizing it with learned potentials"}, "values": {"sites": {"Yb": {"Vzz_1e21_V_per_m2": null}, "Ni": {"Vzz_1e21_V_per_m2": -1.47, "asymmetry": 0.48, "isotope": "61Ni", "quadrupole_coupling_size_MHz": 5.77, "highest_NQR_line_MHz": 2.99}, "Ir": {"Vzz_1e21_V_per_m2": -23.0, "asymmetry": 0.24, "Vzz_axis": "at 40° to its shortest bond (to Ni)", "isotope": "191Ir", "quadrupole_coupling_size_MHz": 453, "highest_NQR_line_MHz": 229}}}, "ground_state": {"method": "r²SCAN", "program": "our DFT code", "energy_above_hull_meV_per_atom": 0, "magnetic_order": "ferromagnetic", "kind_of_order_is_decided_in_this_method": false}, "notes_on_the_results": {"notes": ["In 10²¹ V/m², Vzz comes out as +4.62 (asymmetry 0.23) at Yb. That isn't given as a value, since the f shell may be partly filled, and this calculation can't be relied on for which of its orbitals are filled.", "By Löwdin's projections in our DFT code, Ir's d orbitals hold 8.05 electrons, and dxy + dx²−y² − (dxz + dyz)/2 − dz² is +0.25, with z along the axis of Vzz. These counts move charge from anions to cations, so they compare only between sites with like neighbours, and to about 0.03 electron. A positive imbalance makes Vzz more positive, but uneven p orbitals, which aren't counted, often outweigh it.", "The gradient at Ir is less sure than the known error says.", "The gradient at Ni is less sure than the known error says. In our repeats of gradients over 0.3 × 10²¹ V/m² that passed our other checks, our DFT code's and VASP's sizes differed by over a quarter at 17 of 48 sites of Ni, against 4% of the sites of most other elements.", "At Ni, a coarser mesh of k-points may change the gradient by up to a quarter, or by 0.04 × 10²¹ V/m² where it is small.", "The remaining notes are on the crystal's structure and ground state.", "The magnetic order is undecided, since the lowest states are too close to rank with confidence. DFT often gives a metal weak moments that the real one lacks, so this one's may not be real.", "Spin–orbit coupling takes the ground state's density of states at the Fermi level from 1.81 to 2.83 per eV per atom. So large a change may come from a sharp peak, and is then unreliable.", "Spin–orbit coupling takes the ground state's largest spin moment from 0.34 to 0.19 μB."]}, "run_times": {"this_property": ["Our DFT code, r²SCAN single point with electric field gradients (6 atoms, 16×16×16 k-mesh, spin-polarised): 69 s on 16 vCPUs (Intel Xeon).", "Our DFT code, r²SCAN single point with electric field gradients on a coarser k-mesh as a check (6 atoms, 1,944 k-points, spin-polarised): 89 s on 16 vCPUs (Intel Xeon).", "Our DFT code, r²SCAN single point (6 atoms, 10×10×10 k-mesh, spin-polarised): 3.0 min on 16 vCPUs (AMD EPYC).", "Together these used 90 vCPU-minutes."]}}